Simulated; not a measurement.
{"formula": "CsKIn2Cl4", "space_group": "P2/m", "property": "Bader charges", "method": {"name": "r²SCAN+rVV10, with Bader's analysis of the density", "program": "our DFT code", "known_error": "In our tests on over 100 crystals, our DFT code's and VASP's mean charges of an element differed by 0.01 e in the median, and by about 0.3 e at most, in perchlorates, where our DFT code's match a calculation with all the electrons."}, "notes": ["A Bader charge is not an oxidation state: in a salt it's usually smaller, and in an alloy it also counts how the atoms share the space.", "Our own script averages the atoms' charges, and gives any maximum of the density on a bond between two like atoms of a non-metal or metalloid to those atoms.", "The remaining notes are on the crystal's structure and ground state.", "The gap of a halide in r²SCAN+rVV10 is typically 25 to 35% too narrow, by our tests."], "structure": {"cell": {"a": 7.868, "b": 4.582, "c": 7.999, "beta": 109.57}, "sites": [["Cs", "1a", 0, 0, 0], ["K", "1f", 0, 0.5, 0.5], ["In", "1e", 0.5, 0.5, 0], ["In", "1g", 0.5, 0, 0.5], ["Cl", "2m", 0.2525, 0, 0.7378], ["Cl", "2n", 0.2626, 0.5, 0.2692]], "relaxed_in": "r²SCAN+rVV10", "starting_structure": "a calculated one from the Alexandria database"}, "values": {"mean_charges_e": {"Cs": 0.84, "K": 0.86, "In": 0.78, "Cl": -0.81}, "mean_basin_volumes_Å3": {"Cs": 37.2, "K": 22.6, "In": 32.3, "Cl": 36.5}}, "ground_state": {"method": "r²SCAN+rVV10", "program": "our DFT code", "energy_above_hull_meV_per_atom": 125, "magnetic_order": "none"}, "run_times": {"this_property": ["Our DFT code, r²SCAN+rVV10 single point with Bader charges (8 atoms, 128 k-points): 35 s on 4 vCPUs (Intel Xeon)."]}}